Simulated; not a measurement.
{"formula": "TiCo2", "space_group": "Fd-3m", "property": "electric field gradients and quadrupole couplings", "method": {"name": "r²SCAN", "program": "dft", "known_error": "In our tests on 74 crystals, none a known magnet or with a U, 83 quadrupole couplings lay typically 10% from the measured ones, but small ones can be far off, and in four salts with nearly degenerate d orbitals Fe's Mössbauer splittings were mostly 1.6 to 3 times too large."}, "notes": ["The gradients are for atoms at rest. Vzz is the tensor's principal value of largest size. A coupling is the size of eQVzz/h, for the isotope's tabulated quadrupole moment Q (Stone, IAEA, INDC(NDS)-0833, 2021).", "The gradients are those of the magnetic state, whose order, uneven filling of the orbitals or slight distortion can give a site a gradient or an asymmetry that the structure's symmetry forbids. Where it makes a site's atoms differ, the largest is given. An NQR line leaves out the hyperfine field of that order, which would split it.", "The remaining notes are on the crystal's structure and ground state.", "r²SCAN puts the magnetic metals Cr, Fe and Co too low in energy beside many of their compounds, so one that has been made can seem unstable, most of all where that element is among its competing phases.", "r²SCAN can give a metal moments that are too large, or that the real one lacks, and can choose the wrong order."], "structure": {"origin_choice": 2, "cell": {"a": 6.687}, "sites": [["Ti", "8a", 0.125, 0.125, 0.125], ["Co", "16d", 0.5, 0.5, 0.5]], "relaxed_in": "r²SCAN", "starting_structure": "a measured one from the Crystallography Open Database"}, "values": {"sites": {"Ti": {"Vzz_1e21_V_per_m2": 0.0}, "Co": {"Vzz_1e21_V_per_m2": -5.5, "asymmetry": 0.0, "Vzz_axis": "along ⟨111⟩", "isotope": "59Co", "quadrupole_coupling_size_MHz": 55.8, "highest_NQR_line_MHz": 12.0}}}, "ground_state": {"method": "r²SCAN", "program": "dft", "energy_above_hull_meV_per_atom": 48, "magnetic_order": "ferrimagnetic"}, "notes_on_the_results": {"notes": ["By Löwdin's projections, Co's d orbitals hold 7.79 electrons, and dxy + dx²−y² − (dxz + dyz)/2 − dz² is −0.04, with z along the axis of Vzz. These counts move charge from anions to cations, so they compare only between sites with like neighbours, and to about 0.03 electron. A positive imbalance makes Vzz more positive, but uneven p orbitals, which aren't counted, often outweigh it."]}, "run_times": {"this_property": ["r²SCAN single point with electric field gradients, 2 runs (6 atoms, spin-polarised): 98 s (14×14×14 k-mesh) and 2.1 min (17×17×17 k-mesh) on 4 vCPUs (Intel Xeon).", "r²SCAN single point (6 atoms, 11×11×11 k-mesh, spin-polarised): 35 s on 4 vCPUs (Intel Xeon).", "Together these used 17 vCPU-minutes."]}}